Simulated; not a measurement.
{"formula": "C15H18O7", "space_group": "P2_1", "property": "relaxed structure and formation energy", "method": {"name": "r²SCAN+rVV10", "program": "dft", "known_error": "On molecular and organic crystals with hydrogen in our tests, none with a Hubbard U, it put 14 formation energies 0.1 eV per atom below their measured enthalpies, and made volumes 5% too small, on average. Its competing phases and elements may have used any of our builds. Put on one zero, their energies agreed within 0.13 meV per atom in nine of ten, but about one magnetic run in fifty ended in another state."}, "notes": ["The hull is built from a list of measured and predicted phases of these elements, in the same method. Most of those were relaxed by a learned potential and then loosely by DFT, which in a few left the potential's cell as it was.", "The formation energy leaves out zero-point energy, which matters with so much hydrogen.", "The cohesive energy is relative to free atoms, and not to free molecules.", "An organic compound can lie far above the hull and still keep, since its bonds change only over high barriers.", "The groups are judged by their atoms' distances, and leave out bonds to metals.", "A label such as C1 counts that element's sites, in the structure's order.", "The formation energy is relative to graphite, H₂ molecules and O₂ molecules.", "Our list of phases has no other structure of this formula, so none was compared.", "In a crystal of molecules, the gap in r²SCAN+rVV10 was typically 35 to 45% narrower than by G₀W₀ in our tests."], "values": {"formation_energy_eV_per_atom": -0.369, "energy_above_hull_meV_per_atom": 223, "cohesive_energy_eV_per_atom": 4.81, "band_gap_eV": 3.99, "gap_is_direct": true, "least_direct_gap_eV": 3.99, "density_g_per_cm3": 1.45, "volume_Å3_per_atom": 8.88, "magnetic_order": "none", "covalent_groups_of_non_metals_per_formula_unit": {"C15H18O7": 1}, "dimensions_of_bonding": 0, "is_polar": true, "nearest_neighbours_Å": {"H–O": 0.98, "C–H": 1.08, "C–O": 1.21, "C–C": 1.33}, "neighbours": {"C1 and C3": "1 H at 1.08 Å and 2 C (1 at 1.33 and 1 at 1.50 to 1.51 Å) (C–C–C 111 to 112°)", "C2": "2 O at 1.21 and 1.34 Å (124° apart) and 1 C at 1.50 Å", "C4, C6 and C7": "1 H at 1.09 to 1.10 Å and 3 C at 1.50 to 1.55 Å", "C5": "3 H at 1.09 Å and 1 O at 1.44 Å", "C8": "1 O at 1.45 Å and 3 C (1 at 1.49, 1 at 1.51 and 1 at 1.55 Å)", "C9": "1 H at 1.10 Å, 2 O at 1.39 and 1.41 Å and 1 C at 1.53 Å", "C10": "3 H at 1.09 Å and 1 C at 1.52 Å", "C11": "2 H at 1.09 and 1.10 Å (108° apart), 1 O at 1.43 Å and 1 C at 1.51 Å (O–C–C 112°)", "C12": "1 H at 1.08 Å and 2 C at 1.34 and 1.49 Å (C–C–C 110°)", "C13": "2 O at 1.21 and 1.36 Å and 1 C at 1.47 Å", "C14": "1 H at 1.10 Å, 1 O at 1.43 Å and 2 C at 1.49 and 1.52 Å", "C15": "3 C (1 at 1.34, 1 at 1.47 and 1 at 1.49 Å)", "H1, H2, H3, H4, H5, H6, H7, H8, H9, H10, H11, H12, H13, H14, H16 and H17": "1 C at 1.08 to 1.10 Å", "H15": "1 O at 0.99 Å, facing 1 O at 1.69 Å (O–H···O 172°)", "H18": "1 O at 0.98 Å, facing 1 O at 1.79 Å (O–H···O 177°)", "O1 and O6": "1 C at 1.21 Å", "O2, O3 and O5": "2 C at 1.34 to 1.45 Å (110 to 116° apart)", "O4 and O7": "1 H at 0.98 to 0.99 Å and 1 C at 1.39 to 1.43 Å"}, "lowest_mixture_of_other_formulas": [{"formula": "H2O", "space_group": "R-3", "share_of_atoms": 0.525, "formation_energy_eV_per_atom": -1.067, "structure_is_from": "the Materials Project"}, {"formula": "C", "share_of_atoms": 0.35}, {"formula": "CH4", "space_group": "I-43m", "share_of_atoms": 0.125, "formation_energy_eV_per_atom": -0.258, "structure_is_from": "the Materials Project"}], "energy_above_that_mixture_meV_per_atom": 223}, "structure": {"cell": {"a": 9.707, "b": 7.444, "c": 10.31, "beta": 107.59}, "sites": [["C", "2a", 0.0032, 0, 0.1703], ["C", "2a", 0.0358, 0.6533, 0.3441], ["C", "2a", 0.0793, 0.1446, 0.1582], ["C", "2a", 0.0817, 0.8293, 0.1598], ["C", "2a", 0.1443, 0.1848, 0.5473], ["C", "2a", 0.1529, 0.7493, 0.3037], ["C", "2a", 0.1944, 0.8924, 0.0924], ["C", "2a", 0.2191, 0.0928, 0.132], ["C", "2a", 0.2769, 0.6241, 0.3023], ["C", "2a", 0.2977, 0.7316, 0.7325], ["C", "2a", 0.3253, 0.7717, 0.1191], ["C", "2a", 0.3503, 0.1408, 0.2464], ["C", "2a", 0.3637, 0.2871, 0.0572], ["C", "2a", 0.4259, 0.8401, 0.7207], ["C", "2a", 0.4344, 0.2532, 0.203], ["H", "2a", 0.0116, 0.7262, 0.0986], ["H", "2a", 0.0533, 0.2829, 0.1738], ["H", "2a", 0.0985, 0.5016, 0.8065], ["H", "2a", 0.1198, 0.0513, 0.5035], ["H", "2a", 0.1414, 0.8949, -0.0176], ["H", "2a", 0.1665, 0.2787, 0.4754], ["H", "2a", 0.1979, 0.8569, 0.3762], ["H", "2a", 0.1967, 0.8002, 0.6809], ["H", "2a", 0.2352, 0.178, 0.6405], ["H", "2a", 0.2363, 0.5095, 0.2342], ["H", "2a", 0.2987, 0.5978, 0.689], ["H", "2a", 0.3055, 0.7147, 0.8396], ["H", "2a", 0.2955, 0.6502, 0.0566], ["H", "2a", 0.3677, 0.0911, 0.3488], ["H", "2a", 0.3779, 0.6606, 0.4922], ["H", "2a", 0.4141, 0.8365, 0.0931], ["H", "2a", 0.4236, 0.9746, 0.7636], ["H", "2a", 0.4987, 0.9251, 0.5722], ["O", "2a", 0.0086, 0.0048, 0.6957], ["O", "2a", 0.0195, 0.2567, 0.5782], ["O", "2a", 0.2388, 0.1916, 0.0172], ["O", "2a", 0.3474, 0.5553, 0.4311], ["O", "2a", 0.3805, 0.7204, 0.2587], ["O", "2a", 0.4002, 0.385, 0.9798], ["O", "2a", 0.4148, 0.856, 0.5795]], "relaxed_in": "r²SCAN+rVV10", "before_relaxation": {"source": "a measured one from the Crystallography Open Database", "space_group": "P2_1", "cell": {"a": 9.674, "b": 7.62, "c": 10.63, "beta": 107.14}, "sites": [["C", "2a", 0.0013, 0, 0.1702], ["C", "2a", 0.0361, 0.6591, 0.3408], ["C", "2a", 0.0755, 0.1421, 0.1595], ["C", "2a", 0.0824, 0.8337, 0.161], ["C", "2a", 0.1414, 0.1867, 0.5477], ["C", "2a", 0.1525, 0.7562, 0.3007], ["C", "2a", 0.197, 0.8992, 0.0975], ["C", "2a", 0.2176, 0.0947, 0.1355], ["C", "2a", 0.2785, 0.6349, 0.3], ["C", "2a", 0.2999, 0.7346, 0.7323], ["C", "2a", 0.3306, 0.7847, 0.125], ["C", "2a", 0.3485, 0.1438, 0.2468], ["C", "2a", 0.362, 0.2895, 0.0644], ["C", "2a", 0.4283, 0.8407, 0.7199], ["C", "2a", 0.4317, 0.2553, 0.2061], ["H", "2a", 0.0168, 0.7459, 0.1029], ["H", "2a", 0.0437, 0.2588, 0.1659], ["H", "2a", 0.0921, 0.5023, 0.8176], ["H", "2a", 0.1148, 0.0726, 0.5049], ["H", "2a", 0.1504, 0.8956, 0.0001], ["H", "2a", 0.169, 0.2669, 0.4871], ["H", "2a", 0.1896, 0.8545, 0.3639], ["H", "2a", 0.2099, 0.7953, 0.6861], ["H", "2a", 0.2231, 0.1718, 0.6274], ["H", "2a", 0.2422, 0.5366, 0.2366], ["H", "2a", 0.301, 0.6183, 0.6933], ["H", "2a", 0.3059, 0.7219, 0.8255], ["H", "2a", 0.3075, 0.6784, 0.0692], ["H", "2a", 0.3689, 0.1009, 0.3343], ["H", "2a", 0.372, 0.6492, 0.473], ["H", "2a", 0.4077, 0.8496, 0.1008], ["H", "2a", 0.4242, 0.961, 0.7561], ["H", "2a", 0.4868, 0.9122, 0.5752], ["O", "2a", 0.0068, 0.0146, 0.6963], ["O", "2a", 0.0192, 0.2588, 0.5828], ["O", "2a", 0.2383, 0.1938, 0.0247], ["O", "2a", 0.3471, 0.5665, 0.4246], ["O", "2a", 0.3828, 0.7332, 0.2601], ["O", "2a", 0.3987, 0.3865, 0.9907], ["O", "2a", 0.4175, 0.8538, 0.5828]]}}, "measured": ["Measured at 173 K: a = 9.674 Å, b = 7.620 Å, c = 10.630 Å and β = 107.14° (Waltenberger et al., Acta Crystallographica C, 2011; COD 2018246). The relaxed volume is 5.2% smaller. In the measured cell, the relaxed fractional coordinates put every atom but H within 0.13 Å of its measured place, and every H within 0.25 Å. A measured place of H is often rough, above all where it was found with X-rays, which hardly see H and put it too near the atom that it is bonded to."], "notes_on_the_results": {"notes": ["DFT reaches this structure both by itself and after a learned potential has taken the relaxation's first steps. No distortion of lower symmetry was looked for, except any that an order of spins or orbitals brings, so the crystal may be unstable against one.", "Its volume ends 5% smaller than in the measured structure from which it began. The calculation leaves out thermal and zero-point expansion.", "The strongest bonds, judged by their lengths, form separate C₁₅H₁₈O₇ groups, and the shortest contact between those is H–O at 1.69 Å. Between atoms other than H it is O–O at 2.68 Å.", "No moments survive from a start with parallel spins.", "The band gap is direct, at the zone-boundary point k = (0.5, 0, 0). The conduction bands are as low at Γ, to within 0.01 eV. Here k is in the reciprocal axes of the conventional cell."]}, "run_times": {"relaxation_and_ground_state": ["The learned potential PET-MAD, first guess at the structure, which DFT may not use (80 atoms): 42 s on 4 vCPUs (Intel Xeon).", "r²SCAN+rVV10 single point, 2 runs (80 atoms, 18 k-points, spin-polarised): 39 to 50 s each on 16 vCPUs (Intel Xeon).", "r²SCAN+rVV10 relaxation, 3 runs (80 atoms): from 54 s (60 k-points, 2 steps) to 96 s (18 k-points, 13 steps) on 16 vCPUs (Intel Xeon), summing to 3.5 min.", "r²SCAN+rVV10 single point with band energies, 2 runs (80 atoms, 18 k-points): 59 s (bands at 51 k-points) and 79 s (bands at 35 k-points) on 16 vCPUs (Intel Xeon).", "Together these used 2.0 vCPU-hours."]}}